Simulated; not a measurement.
{"step": "Al(CH3)2Cl2* + RuCl3* → Ru(CH3)Cl3* + Al(CH3)Cl2*", "face": "RuAl(110)", "about": "Part of a network of reactions for the thermal atomic layer deposition of RuAl on itself. The slab was cut from the crystal at rev-vdW-DF2's lattice (a = 2.993 Å), and is 6.3 Å thick, with its lowest 50% of atoms held and Al and Ru outermost. In rev-vdW-DF2 its surface energy is 42% above that of the lowest face that was tried, (100), at chemical potentials midway between those of the film's equilibria with its two neighbouring solids. In rev-vdW-DF2's tests of this slab with Cl, CO and an adatom, a finer k-mesh than the energies' moved an energy of adsorption by up to 0.007 eV (0.4%), a wider cell (where the site was the same) by 0.01 eV (0.6%), and more held layers by 0.05 eV (2.7%), where the percentages are of those energies' mean size. The clean slab has no moment in rev-vdW-DF2, but r²SCAN+rVV10 has a magnetic state that is 1 meV an atom lower, which isn't used.", "method": "Plane-wave PAW DFT in our DFT code. rev-vdW-DF2 made the structures and vibrations, from starts that learned potentials proposed, and r²SCAN+rVV10, optB88-vdW and RPBE are single points on those structures. optB88-vdW is close kin to rev-vdW-DF2, so their agreement shows little, and RPBE has no dispersion, so it binds large fragments too weakly. A star marks what is adsorbed. Each fragment is alone in its cell on a clean face, where a film that grows is crowded and rough. Energies are electronic, with no zero-point energy unless they say so. The slab is Al32Ru32, with its lowest 32 atoms held, in a cell of 1.01 nm² by 25 Å, with a dipole correction. Its k-mesh is 2×2 shifted for structures and 3×3 for energies, which are extrapolated from a Gaussian smearing of 0.2 eV. Each energy had a search for lower electronic states. rev-vdW-DF2's also tested for a magnet, and the other methods have spin only where it found one. Wavenumbers are with the slab held still, so by the reduced mass the stretch of a bond to one of its atoms is too low, by up to about half where that atom is much the lighter. Reactants and products are each at their lowest found, and apart, from runs that aren't among those timed here. Atoms count as bonded within 1.22 times the sum of their covalent radii plus 0.1 Å, and hollows of different stacking aren't told apart.", "search": "The learned potential PET-MAD began 36 scans and 80 guesses with the bonds half made, and refined the lowest, which it also tried at 24 other places. Another learned potential climbed from 32 copies of the lowest tops. DFT tried 2 of the lowest paths, and a lower one may exist. Moves between sites and conformers are taken to be faster than the step. One calculator jumped between all these structures, which is the likely cause of any warning on its trajectory's energy.", "known_errors": ["Against 15 barriers of small molecules on Ru, Rh, Ir and NiAl, derived from measurements (three are those of functionals that match molecular beams, one of them RPBE), the mean absolute error was 0.41 eV (46% of the mean size) in rev-vdW-DF2, 0.50 (55%) in r²SCAN+rVV10, 0.35 (39%) in optB88-vdW and 0.16 (18%) in RPBE. On average rev-vdW-DF2 put the 7 from the gas 0.56 eV (77%) too low, the 5 splittings on the surface 0.29 eV (31%) too low and the 3 recombinations 0.28 eV (22%) too high. In rev-vdW-DF2, 29 differences between them of over 0.2 eV (0.87 on average) were 58% off, and 86% had the right sign. So rev-vdW-DF2 missed our pass mark (0.2 eV and 25%, with differences under 50% off and 85% right in sign). RPBE met it. Trends between faces are barely tested. No measured case had a halogen, a precursor or a large ligand, or was on Mo or a silicide.", "In all 26 whole reactions that were checked against tabulated enthalpies (of metal halides, carbonyls and RuO₄), all four methods put the way from the gaseous precursor to the film too far uphill, by a mean 1.6 to 1.9 eV a molecule (47% to 57% of the mean size). Their spread doesn't show this error, and how it's shared among the steps is unknown.", "A random 162 steps were searched again on PET-MAD alone, about three times as hard and from another seed. In rev-vdW-DF2 its top was over 0.1 eV lower (about 14% of a typical barrier) in 24, and that much higher in 11. Only 10 of the lower ones were converged saddles that lead to the products, and those were at most 0.5 eV lower.", "As a test of the program alone, VASP made r²SCAN+rVV10 single points on the same structures for 1099 steps of smaller fragments without spin. Its barriers differed from our DFT code's by a mean 0.004 eV (0.6% of their mean size), and by at most 0.03."], "outcome": "On the lowest proposed path DFT couldn't converge this step's saddle, so the barrier is only an estimate, which may be too high or too low. The top is no stationary point: DFT relaxed it with its reacting coordinates held where PET-MAD's path was highest, and with springs on any other bond within the adsorbate that was about to part. ", "reaction_energy_eV": {"rev-vdW-DF2": -0.93, "r²SCAN+rVV10": -1.04, "optB88-vdW": -1.02, "RPBE": -1.16, "range": "0.23 eV, 22% of their mean size (0.11 eV without RPBE)", "signs": "agree"}, "in_rev-vdW-DF2": {"apart": {"Al(CH3)2Cl2*": "Al to 1 Al and 1 Ru; C to 2 Ru; H to 1 Ru; Cl to 1 Ru; Cl to 1 Al and 1 Ru", "RuCl3*": "Ru to 2 Al and 2 Ru; Cl to 1 Ru; Cl to 2 Ru (×2)", "Al(CH3)Cl2*": "Al to 1 Al and 2 Ru; Cl to 1 Ru (×2)", "Ru(CH3)Cl3*": "Ru to 1 Al and 2 Ru; C to 1 Ru; H to 1 Ru; Cl to 1 Ru (×3)"}, "at_the_top": {"bonds_to_the_slab_Å": {"Al1–Ru(s)": [2.52], "Al1–Al(s)": [2.78], "C6–Ru(s)": [2.23, 2.29], "H7–Ru(s)": [1.81], "Cl10–Ru(s)": [2.57], "Cl11–Al(s)": [2.59], "Cl11–Ru(s)": [2.6], "Ru12–Al(s)": [2.26], "Ru12–Ru(s)": [2.96, 3.04, 3.14], "Cl13–Ru(s)": [2.39], "Cl14–Ru(s)": [2.39], "Cl15–Ru(s)": [2.39]}, "own_bonds_Å": {"Al1–C2": 1.96, "C6–H7": 1.21, "Al1–Cl10": 2.38, "Al1–Cl11": 2.36, "Ru12–Cl13": 2.34, "Ru12–Cl14": 2.4, "Ru12–Cl15": 2.32}, "bader_charge_e": -1.62, "bader_charges_e": {"Al1": 2.09, "C2": -0.7, "C6": -0.38, "Cl10": -0.7, "Cl11": -0.74, "Ru12": 0.04, "Cl13": -0.43, "Cl14": -0.43, "Cl15": -0.43}, "work_function_eV": {"clean": 4.91, "with_it": 5.15}, "d_band_centre_of_the_bonded_atoms_when_clean_eV": -0.83, "largest_move_of_a_slab_atom_Å": 0.38, "wavenumbers_cm-1": "37 47 54 69 73 89 98 106 119 128 134 152 157 169 186 198 204 216 220 242 248 250 272 279 283 289 310 388 631 657 667 677 859 1179 1192 1363 1398 1400 1551 1888 2904 2931 2955 3003 3027", "structure_Å": "Al1 0.00 0.00 2.32; C2 -0.63 0.31 4.14; H3 -0.24 -0.48 4.80; H4 -1.73 0.23 4.16; H5 -0.36 1.29 4.57; C6 0.70 2.62 1.93; H7 1.34 3.64 1.90; H8 -0.17 2.96 2.52; H9 1.37 2.08 2.63; Cl10 2.24 -0.81 2.43; Cl11 -0.84 -2.19 2.12; Ru12 4.23 3.89 1.88; Cl13 4.54 1.65 2.46; Cl14 6.53 4.15 2.53; Cl15 3.37 5.94 2.52; Al(s) 0.64 -1.01 -0.19; Ru(s) -0.13 1.42 0.24; Ru(s) 1.50 3.73 0.11; Ru(s) 3.18 -1.16 0.06; Al(s) -1.10 -3.53 -0.08; Ru(s) -1.94 -1.06 0.06; Al(s) 4.05 3.79 -0.38; Ru(s) 4.98 1.39 0.13; Ru(s) 3.23 6.18 0.15; Ru(s) 6.65 3.85 0.17"}}, "doubts": ["Some of these results are doubtful; see the notes after them."], "notes_on_the_results": {"doubts": ["Al(CH3)2Cl2* is 0.29 eV higher in rev-vdW-DF2 in the lowest pose found with no bond past the usual limit."]}, "run_times": ["a search for a fragment's poses with the learned potential PET-MAD (75 atoms): 730 s on 16 vCPUs (AMD EPYC).", "a search for a step's saddles with the learned potential PET-MAD (79 atoms): 4,004 s on 16 vCPUs (Intel Xeon).", "rev-vdW-DF2 search for a saddle and its ends in our DFT code, with the learned potential PET-MAD choosing the steps (79 atoms): 1,172 s on 16 vCPUs (AMD EPYC).", "rev-vdW-DF2 relaxation of a slab in our DFT code (64 atoms): 22 s on 16 vCPUs (AMD EPYC).", "rev-vdW-DF2 single point on a slab in our DFT code, with a search for lower electronic states, 3 runs (64 to 79 atoms): 15 to 615 s each on 16 vCPUs (AMD EPYC, Intel Xeon).", "r²SCAN+rVV10 single point on a slab in our DFT code, with a search for lower electronic states, 2 runs (64 to 79 atoms): 202 to 216 s each on 16 vCPUs (Intel Xeon).", "optB88-vdW single point on a slab in our DFT code, with a search for lower electronic states, 2 runs (64 to 79 atoms): 29 to 81 s each on 16 vCPUs (AMD EPYC, Intel Xeon).", "RPBE single point on a slab in our DFT code, with a search for lower electronic states, 2 runs (64 to 79 atoms): 24 to 48 s each on 16 vCPUs (AMD EPYC, Intel Xeon).", "searches for saddles and their ends with a learned potential, and not DFT (79 atoms): 11 s on one shared H100.", "rev-vdW-DF2 force constants of an adsorbate by finite differences in our DFT code, 3 runs (79 atoms): 360 to 735 s each on 16 vCPUs (Intel Xeon)."]}